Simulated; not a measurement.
{"formula": "S", "space_group": "R-3", "property": "relaxed structure and ground state", "method": {"name": "MS2", "program": "VASP 6.6.1", "in_general": "The crystal is relaxed with density functional theory in VASP, a plane-wave PAW code, using MS2, a meta-GGA functional, with spin. DFT starts from a learned potential's guess (PET-MAD or PET-OMat) where that lies near the starting structure, and from the starting structure too where the guess goes far. A few collinear magnetic orders are tried wherever a moment survives, and the relaxation keeps the starting symmetry unless such an order lowers it. All this is at 0 K, for perfectly ordered crystals, without zero-point energy, spin–orbit coupling, a Hubbard U or long-range dispersion forces. VASP gives the energies, forces and stresses, and our own optimiser moves the atoms and the cell, with the stress corrected for the finite cutoff. In our tests, runs on one structure settled in states up to 0.17 eV per atom apart, and volumes were up to 8% too small."}, "structure": {"cell": {"a": 10.966, "c": 4.787}, "sites": [["S", "18f", 0.0435, 0.1871, 0.0936]], "relaxed_in": "MS2", "starting_structure": "a measured one from the Crystallography Open Database", "before_relaxation": {"space_group": "R-3", "cell": {"a": 10.818, "c": 4.28}, "sites": [["S", "18f", 0.0428, 0.1882, 0.1055]]}}, "values": {"volume_Å3_per_atom": 27.7, "density_g_per_cm3": 1.92, "formation_energy_eV_per_atom": 0.038, "band_gap_eV": 3.0, "least_direct_gap_eV": 3.07, "magnetic_order": "none"}, "measured": ["Measured at an unlisted temperature: a = 10.818 Å and c = 4.280 Å (Donohue et al., Journal of the American Chemical Society, 1961; COD 9012311). The relaxed volume is 14.9% larger. In the measured cell, the relaxed fractional coordinates put every atom within 0.06 Å of its measured place."], "notes_on_the_results": {"notes": ["Relaxed S: space group R-3, 6 atoms in the primitive cell, 27.70 Å³ per atom, 1.92 g/cm³", "Neighbours: S has 2 S at 2.06 Å (103° apart).", "The strongest bonds, judged by their lengths, form separate S₆ groups, and the shortest contact between those is S–S at 3.64 Å.", "Formation energy: 0.038 eV per atom, from orthorhombic S₈ (space group Fddd).", "Magnetism: no moments survive from a start with parallel spins.", "Band gap (MS2): 3.00 eV, indirect, from a point near k = (0.25, 0.5, 0.5) to a point near k = (0.57, −0.51, 0.18). The least direct gap is 3.07 eV, at the zone-boundary point k = (0, 1, 0.5). Here k is in the reciprocal axes of the conventional cell."]}, "run_times": {"this_calculation": ["VASP, MS2 single point (6 atoms, 54 k-points, spin-polarised, light settings): 28 s on 4 vCPUs (Intel Xeon).", "The learned potential PET-OMat, finite-difference Hessian to precondition DFT's relaxation, 3 runs (6 atoms): 10 to 11 s each on 4 vCPUs, summing to 32 s.", "VASP, MS2 relaxation, 2 runs (6 atoms): 62 s (32 k-points, 3 steps) and 2.1 min (54 k-points, 7 steps) on 4 vCPUs (Intel Xeon).", "VASP, MS2 relaxation (6 atoms, 135 k-points, 3 steps): 65 s on 16 vCPUs (AMD EPYC).", "VASP, MS2 single point with band energies, 2 runs (6 atoms, 80 k-points): 74 s (bands at 49 k-points) and 3.4 min (bands at 167 k-points) on 4 vCPUs (Intel Xeon).", "Together these used 53 vCPU-minutes."]}}